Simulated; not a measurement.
{"formula": "BaAuGa2Ge", "space_group": "I4mm", "property": "electric field gradients and quadrupole couplings", "method": {"name": "r²SCAN", "program": "dft", "known_error": "These runs use's own PAW data, which differ from the ground state's."}, "notes": ["The gradients are for atoms at rest. Vzz is the tensor's principal value of largest size. A coupling is the size of eQVzz/h, for the isotope's tabulated quadrupole moment Q (Stone, IAEA, INDC(NDS)-0833, 2021).", "Spin–orbit coupling is left out, which can move the gradients at and beside Au. In our tests it moved some heavy elements' by next to nothing, and Bi's in Bi₂Se₃ by over half."], "caution": "Some of these results are doubtful; see the notes after them.", "structure": {"cell": {"a": 4.564, "c": 10.889}, "sites": [["Ba", "2a", 0, 0, 0], ["Au", "2a", 0, 0, 0.3668], ["Ga", "4b", 0, 0.5, 0.2486], ["Ge", "2a", 0, 0, 0.6113]], "relaxed_in": "r²SCAN", "starting_structure": "a guess, made by putting other elements into another crystal's structure, and relaxing or resizing it with learned potentials"}, "values": {"sites": {"Ba": {"Vzz_1e21_V_per_m2": 6.15, "asymmetry": 0.0, "isotope": "137Ba", "quadrupole_coupling_size_MHz": 35.1, "highest_NQR_line_MHz": 17.5}, "Au": {"Vzz_1e21_V_per_m2": -5.48, "asymmetry": 0.0, "Vzz_axis": "along c (towards a neighbouring Ge)", "isotope": "197Au", "quadrupole_coupling_size_MHz": 72.5, "highest_NQR_line_MHz": 36.3}, "Ga": {"Vzz_1e21_V_per_m2": 5.13, "asymmetry": 0.76, "isotope": "69Ga", "quadrupole_coupling_size_MHz": 21.2, "highest_NQR_line_MHz": 11.6}, "Ge": {"Vzz_1e21_V_per_m2": -1.45, "asymmetry": 0.0, "isotope": "73Ge", "quadrupole_coupling_size_MHz": 6.85, "highest_NQR_line_MHz": 1.14}}}, "ground_state": {"method": "r²SCAN", "program": "dft", "energy_above_hull_meV_per_atom": 0, "magnetic_order": "none"}, "notes_on_the_results": {"notes": ["By Löwdin's projections in the DFT code, Au's d orbitals hold 9.55 electrons, and dxy + dx²−y² − (dxz + dyz)/2 − dz² is −0.01, with z along the axis of Vzz. These counts move charge from anions to cations, so they compare only between sites with like neighbours, and to about 0.03 electron. A positive imbalance makes Vzz more positive, but uneven p orbitals, which aren't counted, often outweigh it.", "The gradient at Au is less sure than the known error says. Those of linear gold(I) were 11 to 38% too small, and those of square-planar gold(III) up to 1.9 mm/s off, most of all where the measured one is near zero.", "At Ba, Ga and Ge, a coarser mesh of k-points may change the gradient by up to a quarter, or by 0.04 × 10²¹ V/m² where it is small."]}, "run_times": {"this_property": ["r²SCAN single point with electric field gradients (5 atoms, 3,888 k-points): 72 s on 4 vCPUs (Intel Xeon).", "r²SCAN single point with electric field gradients on a coarser k-mesh as a check (5 atoms, 1,600 k-points): 27 s on 4 vCPUs (Intel Xeon).", "r²SCAN single point (5 atoms, 864 k-points): 22 s on 4 vCPUs (AMD EPYC).", "Together these used 8.1 vCPU-minutes."]}}